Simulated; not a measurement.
{"formula": "La6Al2Ge", "space_group": "P-62m", "property": "relaxed structure and formation energy", "method": {"name": "r²SCAN", "program": "dft", "known_error": "On alloys and other crystals with few anions or none in our tests, it missed measured formation enthalpies by 0.05 eV per atom and volumes by 1.5% on average. Its competing phases and elements may have used any of our builds. Put on one zero, their energies agreed within 0.13 meV per atom in nine of ten, but about one magnetic run in fifty ended in another state."}, "notes": ["A learned potential took the relaxation's first steps, and DFT finished it. No distortion of lower symmetry was looked for, except any that an order of spins or orbitals brings, so the crystal may be unstable against one.", "The hull is built from a list of measured and predicted phases of these elements, in the same method. Most of those were relaxed by a learned potential and then loosely by DFT, which in a few left the potential's cell as it was.", "The states at the Fermi level are averaged over about 0.1 eV.", "A label such as La1 counts that element's sites, in the structure's order.", "The formation energy is relative to double hcp La, fcc Al and diamond Ge.", "Our list of phases has no other structure of this formula, so none was compared.", "r²SCAN can give a metal moments that are too large, or that the real one lacks, and can choose the wrong order."], "values": {"formation_energy_eV_per_atom": -0.435, "energy_above_hull_meV_per_atom": 40, "cohesive_energy_eV_per_atom": 4.28, "band_gap_eV": 0.0, "states_at_fermi_level_per_eV_per_atom": 0.71, "unenhanced_sommerfeld_coefficient_mJ_per_K2_per_mol_of_atoms": 1.66, "density_g_per_cm3": 5.58, "volume_Å3_per_atom": 31.77, "magnetic_order": "ferromagnetic", "kind_of_order_is_decided_in_this_method": true, "net_moment_μB_per_formula_unit": 3.97, "dimensions_of_bonding": 3, "is_polar": false, "nearest_neighbours_Å": {"La–Ge": 3.17, "La–Al": 3.2}, "neighbours": {"La1": "2 Ge at 3.17 Å, 2 Al at 3.20 Å and 8 La (2 at 3.68, 4 at 3.76 and 2 at 3.84 Å)", "La2": "1 Ge at 3.41 Å, 4 Al at 3.46 Å and 6 La (2 at 3.68 and 4 at 3.76 Å)", "Al": "9 La (3 at 3.20 and 6 at 3.46 Å)", "Ge": "9 La (6 at 3.17 and 3 at 3.41 Å) [tricapped trigonal prism]"}, "lowest_mixture_of_other_formulas": [{"formula": "La3Al", "space_group": "P6_3/mmc", "share_of_atoms": 0.593, "formation_energy_eV_per_atom": -0.259, "structure_is_from": "the Materials Project"}, {"formula": "La4Ge3", "space_group": "I-43d", "share_of_atoms": 0.259, "formation_energy_eV_per_atom": -0.974, "structure_is_by_analogy": true}, {"formula": "LaAl", "space_group": "Cmcm", "share_of_atoms": 0.148, "formation_energy_eV_per_atom": -0.466, "structure_is_from": "the Materials Project"}], "energy_above_that_mixture_meV_per_atom": 40}, "structure": {"cell": {"a": 8.525, "c": 4.542}, "sites": [["La", "3f", 0.2602, 0, 0], ["La", "3g", 0.6004, 0, 0.5], ["Al", "2c", "1/3", "2/3", 0], ["Ge", "1b", 0, 0, 0.5]], "relaxed_in": "r²SCAN", "before_relaxation": {"source": "a calculated one from the Alexandria database", "space_group": "P-62m", "cell": {"a": 8.436, "c": 4.485}, "sites": [["La", "3f", 0.265, 0, 0], ["La", "3g", 0.5961, 0, 0.5], ["Al", "2c", "1/3", "2/3", 0], ["Ge", "1b", 0, 0, 0.5]]}}, "notes_on_the_results": {"notes": ["The relaxed crystal is itself among the listed phases, one from Alexandria."]}, "run_times": {"relaxation_and_ground_state": ["The learned potential PET-MAD, first guess at the structure, which DFT may not use (9 atoms): 19 s on 4 vCPUs (Intel Xeon).", "r²SCAN single point, 7 runs (9 atoms): from 13 s (128 k-points, light settings) to 1.9 min (128 k-points, spin-polarised, light settings) on 4 vCPUs (AMD EPYC), summing to 6.3 min.", "r²SCAN single point, 4 runs (spin-polarised): from 17 s (18 atoms, 4×4×4 k-mesh, light settings) to 46 s (18 atoms, 6×6×6 k-mesh) on 16 vCPUs (AMD EPYC), summing to 2.1 min.", "r²SCAN relaxation, 2 runs (spin-polarised, 5 steps): 23 s (9 atoms, 225 k-points) and 73 s (18 atoms, 100 k-points) on 16 vCPUs (AMD EPYC).", "r²SCAN single point with band energies (9 atoms, 432 k-points, bands at 98 k-points, spin-polarised): 38 s on 16 vCPUs (AMD EPYC).", "Together these used 96 vCPU-minutes."]}}